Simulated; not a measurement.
{"material": "Pnma Co₂Si(100) on P-42₁m AgYTe₂(001)", "family": "metals on semiconductors and insulators", "design": {"substrate": "AgYTe2", "film": "Co2Si", "fit": 1}, "method": "One abrupt interface between two stoichiometric slabs in vacuum, at 0 K, with the film strained to the substrate. Indices are on the axes of each space group's standard setting. Each crystal was relaxed beforehand in r²SCAN+rVV10 in VASP. The learned potential PET-MAD ranked its faces and endings, and with D3 chose the arrangement, and but for magnetic metals and some other magnets set the film's thinning and inner displacements and each slab's far face, which DFT holds as they are. r²SCAN+rVV10 in our DFT code (PAW, 480 eV, dipole correction) relaxed up to 6 Å on each side of the interface, and the same atoms of each slab alone, for up to three pairs of endings. The values are those of the pair with the highest work of separation less the cost of its two cuts, which is the potential's less what the bare slabs gain in DFT. Band edges are those of the unstrained bulk crystals in HSE06, plus any spin–orbit shift from r²SCAN in VASP, lined up by the atoms' potentials in each slab's middle, and followed to the interface along any field there.", "check_against_measurements": {"summary": "The barriers were compared with published measurements on 249 pairs, whatever face was measured and with a pair's two barriers related by its measured gap, and were 0.45 eV off for electrons and 0.53 for holes (root mean square), with the largest misses on wide gaps. Their differences between two substrates under one metal beat predicting none, though for electrons only narrowly without the gaps of over 5 eV, but those between two metals on one substrate didn't: they were 0.44 eV off against 0.38, though 70% of those measured at 0.2 eV or more had the right sign. The works were compared with those of 62 pairs, mostly from liquid drops on ceramics or glass and then raised by 28% (the median by which the solid metals' calculated surface energies exceed their liquids' measured surface tensions), and were 0.76 J/m² too high on average, most of all on nitrides, SiC and diamond, and their differences were worse than predicting none (1.04 against 0.54 J/m²). The dipole is unchecked. Where two metals' barriers were calculated to differ by 0.65 eV or more, the measured difference was typically a third of that, so a ranking of metals is the calculation's, and may not hold in real contacts. The 25 electron barriers that were calculated at 0.6 eV or less, with 1.5 eV or more for holes, were 0.5 eV too low on average. About a fifth of the library was added after this comparison: most of its magnets, ordered alloys and semimetals, every crystal of over 24 atoms, and those with Pr, Nd or a noble gas. Eleven electron barriers with those metals, seven of them Cr's, were then 0.77 eV off, or 0.43 without Cr on BN, which was 2.2 eV too low. Three more were stopped unfinished.", "properties": {"electron barrier": {"bar": "missed, with an error in a change of substrate of 0.63 eV, against a bar of 0.40 and 1.31 for predicting no change", "least_change_taken_as_resolved": "0.65 eV"}, "hole barrier": {"bar": "missed, with an error in a change of substrate of 0.80 eV, against a bar of 0.40 and 1.71 for predicting no change", "least_change_taken_as_resolved": "0.8 eV"}}, "failed": {"a barrier's change between two metals on one substrate": "an error of 0.44 eV, against a bar of 0.40 and 0.38 for predicting no change", "work of separation": "an error in a change of 1.04 J/m², against a bar of 0.45 and 0.54 for predicting no change"}}, "known_limit": "Against measurements of liquid metals on crystals with a gap, this method's works of separation did worse than predicting no change. They are those of ideal, clean faces, and can be many times the measured ones, above all on diamond, SiC and nitrides.", "warnings": ["Co₂Si is taken to have no magnetic order, and so has no spin here, whether or not r²SCAN would give it a moment.", "Nothing tests how far the two crystals would react in time, or whether this interface could be grown. Other faces, endings or oxygen contents can give very different values."], "caution": "Some of these results are doubtful; see the notes after them.", "substrate": {"formula": "AgYTe2", "space_group": "P-42_1m", "lattice_lengths_A": [7.124, 7.124, 4.634], "face": "(001)", "cells_in_the_ending": 1, "outer_planes_before_relaxing": "Te₂, Y at 0.4 Å, Ag₂ at 1.3 Å, Y at 2.3 Å", "on_the_relaxed_bare_face": "each element's outermost atom lies at a depth of 0.0 Å for Te, 0.9 Å for Y and 1.4 Å for Ag", "hse06_gap_eV": 1.44, "r2scan_rvv10_gap_without_spin_orbit_coupling_eV": 1.08, "spin_orbit_coupling_included": true, "bare_ionisation_energy_eV": 5.09, "bare_electron_affinity_eV": 3.65}, "film": {"formula": "Co2Si", "space_group": "Pnma", "lattice_lengths_A": [4.798, 3.659, 6.982], "face": "(100)", "cells_in_the_ending": 1, "outer_planes_before_relaxing": "Co, Co at 0.4 Å, CoSi at 1.1 Å, CoSi at 1.7 Å", "on_the_relaxed_bare_face": "each element's outermost atom lies at a depth of 0.0 Å for Co and 0.8 Å for Si", "note": "The lattice lengths are the unstrained crystal's, and the bare levels the strained film's.", "bare_work_function_eV": 4.06}, "fit": "2 cells of Co₂Si(100) on 1 of AgYTe₂(001), with [010] along [100], in 50.8 Å² and 100 atoms; the film is strained by +2.0% and −2.6% in the plane and +0.6% along its normal", "values": {"electron_barrier_eV": 0.66, "hole_barrier_eV": 0.78, "work_of_separation_J_per_m2": 2.02, "shortest_distance_across_A": 2.49, "interface_dipole_eV": -0.25}, "standard_errors": {"work_of_separation_J_per_m2": 0.07, "electron_barrier_eV": 0.09, "hole_barrier_eV": 0.09, "interface_dipole_eV": 0.08, "shortest_distance_across_A": 0.03}, "definitions": {"electron_barrier_eV": "The substrate's conduction edge less the Fermi level.", "hole_barrier_eV": "The Fermi level less the substrate's valence edge.", "work_of_separation_J_per_m2": "The energy to part the interface into two relaxed slabs, with the film still strained.", "shortest_distance_across_A": "The shortest distance between an atom of the substrate and one of the film.", "interface_dipole_eV": "How far joining raises the film's levels against the substrate's, from where a common vacuum level puts them.", "standard_errors": "Rough allowances for tied endings, a field in a slab, charge in r²SCAN's bands or a semimetal's gap on the k-mesh. They aren't statistical, and leave out the method's own error."}, "search": ["the learned potential PET-MAD, with D3's dispersion, relaxed 30 placings of 3 pairs of endings, and has a work of separation of 2.17 J/m² for this one", "AgYTe₂ ends, before relaxing and in one cell of its face, in Te₂, Y at 0.4 Å, Ag₂ at 1.3 Å, Y at 2.3 Å", "Co₂Si ends, before relaxing and in one cell of its face, in Co, Co at 0.4 Å, CoSi at 1.1 Å, CoSi at 1.7 Å"], "other_endings": ["in the same DFT with Co₂Si ending in Co, CoSi at 0.7 Å, CoSi at 1.3 Å, Co at 2.0 Å, which ranks 0.01 J/m² behind: electron barrier 0.84 eV, hole barrier 0.59 eV, dipole −0.10 eV and work of separation 1.88 J/m², with a bare work function of 4.40 eV for Co₂Si and Co–Te nearest across (its joined cell's furthest atom, of Ag, moved 2.55 Å; less sure, for a rearranged joined cell)", "in the same DFT with Co₂Si ending in CoSi, CoSi at 0.7 Å, Co at 1.4 Å, Co at 1.8 Å, which ranks 0.66 J/m² behind: electron barrier 0.59 eV, hole barrier 0.85 eV, dipole +0.51 eV and work of separation 1.37 J/m², with a bare work function of 4.75 eV for Co₂Si and Co–Te nearest across (its joined cell's furthest atom, of Ag, moved 1.83 Å; less sure, for a rearranged joined cell)", "another pair of endings ties with the first, in this ranking or in the potential's alone, so its values could have come first"], "bonding": "shortest distance across 2.49 Å (Co–Te, the film's atom first); contacts within 1.17 times their covalent radii and 0.7 Å of both atoms' shortest: Co–Te 11.8 per nm² at 2.49–2.61 Å, Co–Ag 7.9 per nm² at 2.56–3.06 Å, Co–Y 5.9 per nm² at 2.80–2.90 Å, Si–Y 2.0 per nm² at 3.14 Å", "structure": {"cell_A": [[7.124, 0.0, 0.0], [0.0, 7.124, 0.0], [0.0, 0.0, 48.0]], "symbols": "Te Te Y Ag Ag Y Te Te Te Te Y Ag Ag Y Te Te Te Te Y Ag Ag Y Te Te Te Te Y Ag Ag Y Te Te Te Te Y Ag Ag Y Te Te Co Si Si Co Co Co Co Si Si Co Co Co Co Si Si Co Co Co Co Si Si Co Co Co Co Si Si Co Co Co Co Si Si Co Co Co Co Si Si Co Co Co Co Si Si Co Co Co Co Si Si Co Co Co Co Si Si Co Co Co", "substrate_atoms": 40, "positions_from_the_learned_potential_A": [[2.02, 1.55, 7.15], [5.11, 5.59, 7.15], [7.12, 3.57, 8.01], [0.0, 0.0, 8.51], [3.56, 3.57, 8.5], [3.56, 0.0, 9.31], [1.51, 5.08, 9.98], [5.61, 2.05, 9.98], [2.12, 1.44, 11.84], [5.0, 5.68, 11.84], [0.0, 3.56, 12.23], [0.0, 0.0, 13.17], [3.56, 3.56, 13.17], [3.56, 0.0, 14.1], [1.44, 5.0, 14.49], [5.68, 2.12, 14.49], [2.12, 1.44, 16.48], [5.0, 5.68, 16.48], [0.0, 3.56, 16.86], [0.0, 0.0, 17.8], [3.56, 3.56, 17.8], [3.56, 0.0, 18.74], [1.44, 5.0, 19.12], [5.68, 2.12, 19.12], [2.12, 1.44, 21.11], [5.0, 5.68, 21.11], [0.0, 3.56, 21.5], [0.0, 0.0, 22.43], [3.56, 3.56, 22.43], [3.56, 0.0, 23.37], [1.44, 5.0, 23.73], [5.69, 2.11, 23.74], [2.24, 1.47, 25.84], [4.83, 5.45, 25.6], [0.03, 3.56, 26.06], [7.03, 0.01, 25.61], [2.46, 2.54, 28.41], [3.59, 6.7, 28.1], [0.63, 5.57, 28.22], [5.95, 1.83, 28.15], [2.47, 2.6, 40.85], [2.47, 0.35, 40.75], [0.69, 3.8, 40.25], [0.69, 6.19, 40.13], [0.69, 1.42, 39.62], [2.47, 4.69, 39.23], [2.47, 7.08, 38.52], [2.47, 2.33, 38.49], [0.69, 5.86, 37.9], [0.69, 3.52, 37.84], [0.69, 1.1, 37.2], [2.47, 5.05, 36.8], [2.47, 2.62, 36.19], [2.47, 0.28, 36.05], [0.69, 3.84, 35.56], [0.69, 6.19, 35.43], [0.71, 1.5, 34.81], [2.48, 4.65, 34.43], [2.47, 7.08, 33.79], [2.48, 2.29, 33.64], [0.69, 5.88, 33.14], [0.7, 3.52, 33.11], [0.74, 1.06, 32.37], [2.47, 5.08, 32.04], [2.5, 2.66, 31.37], [2.47, 0.45, 30.9], [0.69, 3.86, 30.89], [0.72, 6.25, 30.64], [0.53, 1.65, 30.02], [2.45, 4.73, 29.71], [6.04, 2.6, 40.85], [6.04, 0.35, 40.75], [4.25, 3.8, 40.25], [4.25, 6.19, 40.13], [4.25, 1.42, 39.62], [6.04, 4.69, 39.23], [6.04, 7.08, 38.52], [6.04, 2.33, 38.49], [4.25, 5.86, 37.9], [4.25, 3.52, 37.84], [4.26, 1.1, 37.2], [6.04, 5.05, 36.8], [6.04, 2.62, 36.19], [6.04, 0.28, 36.05], [4.26, 3.84, 35.56], [4.25, 6.19, 35.43], [4.24, 1.5, 34.81], [6.03, 4.67, 34.41], [6.04, 7.1, 33.75], [6.03, 2.32, 33.76], [4.26, 5.87, 33.16], [4.25, 3.53, 33.05], [4.21, 1.06, 32.39], [6.04, 5.05, 31.96], [6.02, 2.59, 31.55], [6.03, 0.31, 31.18], [4.29, 3.91, 30.75], [4.23, 6.21, 30.72], [4.35, 1.58, 30.04], [6.15, 4.01, 29.46]], "relaxed_positions_A": [[2.02, 1.55, 7.15], [5.11, 5.59, 7.15], [7.12, 3.57, 8.01], [0.0, 0.0, 8.51], [3.56, 3.57, 8.5], [3.56, 0.0, 9.31], [1.51, 5.08, 9.98], [5.61, 2.05, 9.98], [2.12, 1.44, 11.84], [5.0, 5.68, 11.84], [0.0, 3.56, 12.23], [0.0, 0.0, 13.17], [3.56, 3.56, 13.17], [3.56, 0.0, 14.1], [1.44, 5.0, 14.49], [5.68, 2.12, 14.49], [2.12, 1.44, 16.48], [5.0, 5.68, 16.48], [0.0, 3.56, 16.86], [0.0, 0.0, 17.8], [3.56, 3.56, 17.8], [3.56, 0.0, 18.74], [1.44, 5.0, 19.12], [5.68, 2.12, 19.12], [2.12, 1.44, 21.11], [5.0, 5.68, 21.11], [0.0, 3.56, 21.5], [0.0, 0.0, 22.43], [3.56, 3.56, 22.43], [3.56, 0.0, 23.37], [1.43, 5.0, 23.72], [5.68, 2.12, 23.72], [2.24, 1.49, 25.8], [4.8, 5.43, 25.64], [0.02, 3.56, 26.07], [6.98, 0.03, 25.52], [2.49, 2.58, 28.38], [3.55, 6.73, 28.1], [0.68, 5.56, 28.22], [5.95, 1.83, 28.2], [2.47, 2.59, 40.89], [2.47, 0.34, 40.78], [0.69, 3.79, 40.28], [0.69, 6.18, 40.16], [0.69, 1.41, 39.65], [2.47, 4.68, 39.27], [2.47, 7.08, 38.55], [2.47, 2.33, 38.53], [0.69, 5.85, 37.94], [0.69, 3.51, 37.88], [0.69, 1.09, 37.23], [2.47, 5.04, 36.83], [2.47, 2.62, 36.23], [2.47, 0.27, 36.08], [0.69, 3.83, 35.6], [0.69, 6.18, 35.47], [0.7, 1.5, 34.83], [2.48, 4.65, 34.44], [2.47, 7.09, 33.82], [2.48, 2.29, 33.67], [0.69, 5.9, 33.16], [0.69, 3.53, 33.13], [0.72, 1.07, 32.4], [2.48, 5.07, 32.07], [2.49, 2.68, 31.44], [2.48, 0.48, 30.92], [0.7, 3.89, 30.91], [0.75, 6.26, 30.69], [0.57, 1.71, 30.04], [2.47, 4.74, 29.75], [6.03, 2.59, 40.89], [6.04, 0.34, 40.78], [4.25, 3.79, 40.28], [4.25, 6.18, 40.16], [4.25, 1.41, 39.65], [6.03, 4.68, 39.27], [6.03, 7.08, 38.55], [6.04, 2.33, 38.53], [4.25, 5.85, 37.94], [4.25, 3.51, 37.88], [4.25, 1.09, 37.23], [6.04, 5.04, 36.83], [6.04, 2.62, 36.23], [6.04, 0.27, 36.08], [4.26, 3.83, 35.6], [4.25, 6.18, 35.47], [4.24, 1.51, 34.84], [6.03, 4.68, 34.41], [6.04, 7.11, 33.8], [6.02, 2.32, 33.75], [4.27, 5.9, 33.18], [4.25, 3.55, 33.08], [4.23, 1.07, 32.42], [6.05, 5.06, 31.97], [6.02, 2.58, 31.54], [6.04, 0.32, 31.13], [4.29, 3.91, 30.78], [4.22, 6.22, 30.77], [4.31, 1.62, 30.06], [6.14, 4.01, 29.5]], "largest_force_eV_per_A": 0.026}, "notes_on_the_results": {"warnings": ["The joined cell has rearranged, moving an atom of Ag in AgYTe₂ by 2.0 Å, and another search could end elsewhere.", "Co₂Si relaxed to a volume 6% under that of the measured structure from which it started."]}, "run_times": ["structure search with the learned potential PET-MAD and D3 (100 atoms): 552 s on 16 vCPUs (AMD EPYC).", "r²SCAN+rVV10 potentials and edges of a bulk crystal in our DFT code (8 atoms): 6 s on 16 vCPUs (AMD EPYC).", "HSE06 band edges of a bulk crystal in our DFT code (8 atoms): 19 s on 16 vCPUs (AMD EPYC).", "r²SCAN+rVV10 relaxation of a slab in our DFT code, 7 runs (40 to 100 atoms): 24 to 201 s each on 16 vCPUs (AMD EPYC, Intel Xeon).", "r²SCAN+rVV10 single point of a slab in our DFT code, 7 runs (40 to 100 atoms): 79 to 541 s each on 16 vCPUs (AMD EPYC, Intel Xeon)."]}